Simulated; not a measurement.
{"formula": "Cs3TlNp2Se6", "space_group": "C2/m", "property": "effective masses", "method": {"name": "r²SCAN+rVV10 without spin–orbit coupling or phonons, as the bare bands' conductivity masses, averaged over each edge's carriers at 300 K", "program": "The DFT code and BoltzTraP2 26.3.1", "known_error": "We have no test on magnets or on bands as narrow as its electrons', whose masses depend strongly on the functional, and whose real carriers often hop as small polarons."}, "notes": ["A carrier's mass is the harmonic mean over directions.", "The distance to the next band is the least at one k-point, among the states within 0.1 eV of the edge.", "The moments are held in their order, which a real crystal may have lost at 300 K. Another order, even of nearly the same energy, can halve or double a heavy mass.", "Values are capped at 50 mₑ. A heavier mass is only rough, and the interpolation's noise can make it far too light.", "In reality an actinide's 5f bands are much changed by spin–orbit coupling and by correlation, which are left out, so the figures for any edge that is made of them are only a rough guide.", "Coordinates of k are in the reciprocal axes of the conventional cell.", "The remaining notes are on the crystal's structure and ground state.", "A partly filled 5f shell has several states in r²SCAN, and a calculation can end in one that is up to 0.1 eV per atom above the lowest, with another gap and another ranking of the magnetic orders.", "The ground state's moments on neptunium are the spins alone, without the orbital moments that spin–orbit coupling brings. The real moments on neptunium, and their order, may be quite different, or they may vanish.", "r²SCAN puts the filled 5f levels of neptunium too high and the empty ones too low, so the real gap may be much wider than r²SCAN's.", "With spin–orbit coupling a gap in r²SCAN+rVV10 is usually too narrow, so it needn't be nearer the real one than the gap without.", "r²SCAN+rVV10 can choose the wrong magnetic order, or give one to a crystal that really has none."], "caution": "Some of these results are doubtful; see the notes after them.", "values": {"electron_mass_mₑ": 14, "electron_masses_by_direction_mₑ": {"along b": 6.0, "at 24° from [101]": 19, "at 17° from [10−1]": "over 50"}, "electron_density_of_states_mass_mₑ": 13, "effective_density_of_conduction_states_at_300_K_per_cm3": 1.2e+21, "conduction_bottom_at": "near k = (0, 0.39, 0.5)", "distance_to_the_next_conduction_band_of_its_spin_eV": 0.05, "hole_mass_mₑ": 1.5, "hole_masses_by_direction_mₑ": {"at 2° from c": 0.99, "along b": 1.0, "at 2° from the normal to the bc plane": 28}, "hole_density_of_states_mass_mₑ": 1.9, "effective_density_of_valence_states_at_300_K_per_cm3": 6.7e+19, "valence_top_at": "zone-boundary point k = (0, 0, 0.5)", "distance_to_the_next_valence_band_of_its_spin_eV": 0.34}, "structure": {"cell": {"a": 20.53, "b": 4.318, "c": 9.759, "beta": 107.69}, "sites": [["Cs", "2a", 0, 0, 0], ["Cs", "4i", 0.3509, 0, 0.6645], ["Tl", "2c", 0, 0, 0.5], ["Np", "4i", 0.3286, 0, 0.1653], ["Se", "4i", 0.1734, 0, 0.6439], ["Se", "4i", 0.1809, 0, 0.0446], ["Se", "4i", 0.4654, 0, 0.2457]], "relaxed_in": "r²SCAN+rVV10", "starting_structure": "a calculated one from the Alexandria database"}, "ground_state": {"method": "r²SCAN+rVV10", "program": "dft", "energy_above_hull_meV_per_atom": 15, "magnetic_order": "antiferromagnetic"}, "notes_on_the_results": {"notes": ["Electrons, whose edge lies at a point near k = (0, 0.39, 0.5): 5.99 mₑ along b, 19.3 at 24° from [101] and 330 at 17° from [10−1], with a harmonic mean of 13.5. Their density-of-states mass, with all bands and valleys, is 13.1 mₑ. At the edge's own wavevector, the next band of its spin lies 0.12 eV higher. Among the states within 0.1 eV of the edge, that vertical distance falls to about 0.05 eV.", "HSE06 puts the conduction bottom at zone-boundary point k = (0.5, 0.5, −0.5), so the electrons' masses may differ from these.", "The gap of these bands, 0.59 eV, is well under HSE06's, 1.28, so their edges may be other states than the real ones, or have other shapes."]}, "run_times": {"this_property": ["r²SCAN+rVV10 single point with band energies, 5 runs (12 atoms, 120 k-points, spin-polarised): from 4.2 min (bands at 270 k-points) to 9.9 min (bands at 301 k-points) on 16 vCPUs, summing to 35 min.", "BoltzTraP2, band interpolation and Boltzmann transport (12 atoms, 10 bands, 581 irreducible k-points): 9 s on 4 vCPUs (AMD EPYC).", "Together these used 9.4 vCPU-hours."]}}